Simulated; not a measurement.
{"formula": "CsCeZnTe3", "space_group": "Cmcm", "property": "effective masses", "method": {"name": "r²SCAN+rVV10 without spin–orbit coupling or phonons, as the bare bands' conductivity masses, averaged over each edge's carriers at 300 K", "program": "The DFT code and BoltzTraP2 26.3.1"}, "notes": ["A carrier's mass is the harmonic mean over directions.", "The distance to the next band is the least at one k-point, among the states within 0.1 eV of the edge.", "Spin–orbit coupling on its heavy atoms can change the masses markedly.", "The moments are held in their order, which a real crystal may have lost at 300 K. Another order, even of nearly the same energy, can halve or double a heavy mass.", "Values are capped at 50 mₑ. A heavier mass is only rough, and the interpolation's noise can make it far too light.", "The remaining notes are on the crystal's structure and ground state.", "r²SCAN leaves the 4f electron of trivalent Ce at the Fermi level, which can make an insulator a metal. A partly filled 4f shell has several states in r²SCAN, and a calculation can end in one that is up to 0.1 eV per atom above the lowest.", "r²SCAN+rVV10 can choose the wrong magnetic order, or give one to a crystal that really has none."], "caution": "Some of these results are doubtful; see the notes after them.", "structure": {"cell": {"a": 4.512, "b": 16.627, "c": 12.023}, "sites": [["Cs", "4c", 0, 0.258, 0.25], ["Ce", "4a", 0, 0, 0], ["Zn", "4c", 0, 0.5411, 0.25], ["Te", "4c", 0, 0.9427, 0.25], ["Te", "8f", 0, 0.3732, 0.5651]], "relaxed_in": "r²SCAN+rVV10", "starting_structure": "a calculated one, made by putting other elements into a structure from the Materials Project or the Crystallography Open Database and relaxing it with the learned potential PET-OMat"}, "values": {"electron_mass_mₑ": 16, "electron_masses_by_direction_mₑ": {"along a": 8.9, "along c": 18, "along b": "over 50"}, "electron_density_of_states_mass_mₑ": 18, "effective_density_of_conduction_states_at_300_K_per_cm3": 1.9e+21, "distance_to_the_next_conduction_band_of_its_spin_eV": 0.0, "hole_mass_mₑ": "over 50", "hole_masses_by_direction_mₑ": {"along a": "over 50", "along c": "over 50", "along b": "over 50"}, "hole_density_of_states_mass_mₑ": 29, "effective_density_of_valence_states_at_300_K_per_cm3": 3.8e+21, "distance_to_the_next_valence_band_of_its_spin_eV": 0.0}, "ground_state": {"method": "r²SCAN+rVV10", "program": "dft", "energy_above_hull_meV_per_atom": 0, "magnetic_order": "antiferromagnetic", "kind_of_order_is_decided_in_this_method": false}, "notes_on_the_results": {"notes": ["Electrons: 8.88 mₑ along a, 17.9 along c and 66 along b, with a harmonic mean of 16.3. Their density-of-states mass, with all bands and valleys, is 17.9 mₑ. At the edge's own wavevector, the next band of its spin lies 0.08 eV higher. Among the states within 0.1 eV of the edge, that vertical distance falls to zero.", "Holes: 440 mₑ along a, 960 along c and 3500 along b, with a harmonic mean of 840. Their density-of-states mass, with all bands and valleys, is 28.5 mₑ. At the edge's own wavevector, the next band of its spin lies 0.01 eV lower. Among the states within 0.1 eV of the edge, that vertical distance falls to zero.", "The gap of these bands, 1.05 eV, is well under HSE06's, 2.30, so their edges may be other states than the real ones, or have other shapes.", "The conduction band may be cerium's 4f, which r²SCAN misplaces.", "The magnetic cell is twice as large as the crystal's primitive cell. That folds the bands, so the next band can be the same one, brought from another wavevector.", "The remaining notes are on the crystal's structure and ground state.", "The magnetic order is undecided, since the states that were compared may fill their orbitals differently.", "Beside the open 4f shell of trivalent Ce, the gap in r²SCAN+rVV10 usually opens at the 4f levels, and one of this size was typically a third of HSE06's in our tests."], "on_the_method": {"known_error": "We have no test on magnets or on bands as narrow as its electrons' and holes', whose masses depend strongly on the functional, and whose real carriers often hop as small polarons."}}, "run_times": {"this_property": ["r²SCAN+rVV10 single point with band energies, 6 runs (24 atoms, 48 k-points, spin-polarised): from 70 s (bands at 2 k-points) to 7.0 min (bands at 320 k-points) on 16 vCPUs, summing to 22 min.", "BoltzTraP2, band interpolation and Boltzmann transport (24 atoms, 20 bands, 382 irreducible k-points): 5 s on 4 vCPUs (Intel Xeon).", "Together these used 5.9 vCPU-hours."]}}